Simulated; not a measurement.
{"formula": "La2Pd2Al", "space_group": "Immm", "property": "optical response and colour of a metal", "method": {"name": "r²SCAN", "program": "dft", "known_error": "In our tests on 21 metals, its reflectance near 633 nm missed the measured one by 4 percentage points in the median, but by 19 to 28 in copper, TiN and AuAl₂, and in an earlier test by 38 in VN."}, "notes": ["The spectrum is that of independent particles, without local fields or spin–orbit coupling. The free electrons' damping isn't calculated, but taken as 0.1 eV. The transitions between bands are smeared by 0.1 eV, and their lifetimes, which would smooth peaks and dips, are left out.", "A reflectance is a flat surface's at normal incidence, and the colour is that of its mirror reflection in daylight. They and ε are means over polarisations. The film is free-standing and has that mean ε, and the sunlight is AM1.5G. The sphere is far smaller than the wavelength, and a value for a range is a mean over photon energy.", "r²SCAN misplaces the f levels of La, so the transitions from or to them are unreliable.", "The lowest plasmon is taken as the first energy at which ε₁ rises through zero with an ε₂ under 2, or under 5 if that zero is sharp. The strongest peak of energy loss can lie far higher. Over 8 eV ε₁ often grazes zero, so the plasmon can be many eV wide, and another zero could have counted. Its energy hasn't been tested against measurement."], "caution": "The crystal's structure or ground state is in some doubt; see the notes after the results.", "structure": {"cell": {"a": 4.507, "b": 5.803, "c": 8.896}, "sites": [["La", "4i", 0, 0, 0.2985], ["Pd", "4g", 0, 0.2553, 0], ["Al", "2b", 0, 0.5, 0.5]], "relaxed_in": "r²SCAN", "starting_structure": "a calculated one from the Alexandria database"}, "values": {"unscreened_plasma_energy_of_free_electrons_eV": 3.79, "least_unscreened_plasma_energy_over_polarisations_eV": 3.65, "polarisation_of_plasmon_and_onset": "none, as they are those of the mean ε", "lowest_plasmon_eV": 11.77, "interband_onset_eV": null, "reflectance_percent": {"450 nm": 42, "550 nm": 56, "633 nm": 62, "650 nm": 62}, "permittivity_at_633_nm": {"ε1": -7.3, "ε2": 18}, "interband_ε2": {"0.5 eV": 51, "0.75 eV": 46, "1 eV": 36, "1.25 eV": 30, "1.5 eV": 25, "2 eV": 17, "3 eV": 8.5, "5 eV": 8.3}, "plasmonic_quality_−ε1/ε2_at_633_nm": 0.4, "colour_CIELAB": {"L*": 79, "a*": 1, "b*": 14, "C*": 14}, "sunlight_absorbed_by_an_opaque_piece_percent": 41, "daylight_through_a_10_nm_film_percent": 33, "width_of_hyperbolic_range_eV": 0.0, "absorption_of_a_small_sphere_in_water_um2_per_um3": {"400 to 700 nm": 22, "700 to 1350 nm": 5.1}, "mean_interband_ε2_from_800_to_2500_nm": 38}, "ground_state": {"method": "r²SCAN", "program": "dft", "energy_above_hull_meV_per_atom": 21, "magnetic_order": "none"}, "notes_on_the_results": {"notes": ["The free electrons' plasma energy is 3.79 eV (3.8 along a, 3.9 along b and 3.7 along c). The mean ε₁ first rises through zero at 2.86 eV, but with an ε₂ of 9.0 that is too damped to count as a plasmon. The lowest zero that is sharp, or has little loss, is the plasmon at 11.77 eV.", "Up to 8 eV, the mean ε₂ of the transitions between bands has a local peak of 12 at 3.8 eV. It is already over 1 at 0.3 eV, the lowest energy that is looked at, so no onset is given. A clear window, in which it stays under 1 just above the plasmon, is looked for only where the plasmon lies under 5 eV.", "At 633 nm, by axis, ε is −7.4 + 12i along a, −12 + 21i along b and −2.2 + 21i along c. Depending on the polarisation, it reflects 61% along a, 67% along b and 57% along c, a contrast of 11 points by the unrounded values.", "The absorption of a small sphere of it in water has no strong, clear peak between 0.5 and 5 eV, but rises to 64 μm² per μm³ by 5 eV. The sphere's plasmon needs ε₁ near −3.5 and a small ε₂.", "From 2.56 eV to 3.98 eV, ε₁ is negative for one polarisation and positive for another, and that is the widest of several such stretches. But to count as hyperbolic it has to be larger in size than ε₂ in both, and no such range is 0.05 eV wide. Within that stretch it comes nearest at 2.94 eV, where ε is 0.78 + 8.3i along a, −3.3 + 8.7i along b and 3.6 + 9.1i along c.", "The remaining notes are on the crystal's structure and ground state.", "Another structure of this formula, one from Alexandria in space group C2/c, lies 5 meV per atom below the crystal."]}, "run_times": {"this_property": ["r²SCAN single point with independent-particle optics (5 atoms, 576 k-points, 288-point k-mesh for the optics, 99 bands, k·p interpolation between the k-points): 51 s on 4 vCPUs (AMD EPYC)."]}}